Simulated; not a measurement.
{"material": "amorphous SiO₂/largely crystalline HfO₂ with an oxide layer of 75% Al and 25% Ac", "family": "dipole layers between amorphous silica and largely crystalline hafnia", "design": {"dopant": "Ac", "codopant": "Al", "share": 75}, "added_cations_1e14_per_cm2": {"Ac": 1.81, "Al": 5.44}, "method": "Learned potentials made this structure. NEP89 quenched the two films, and PET-MAD relaxed them, and then, with every mass set to 25 u, melted the middle of the stack at 5000 K, held it at 3200 K for 4.5 ps, cooled it to 1400 K in 9 ps and then to 100 K, and relaxed it. r²SCAN at 500 eV (PAW, Γ point, dipole correction) then relaxed it for up to 12 steps, towards 0.12 eV/Å. Atoms tagged 0 stayed where the potentials put them, and those tagged 2 moved as one body. The undoped stacks' and crystalline oxides' values were calculated beforehand in the DFT code, with the same PAW files. A threshold shift is the vacuum step of a blank, which is the same stack with a layer of HfO₂, less this stack's.", "check_against_measurements": "This method missed its check: for six elements, differences between mean shifts were 0.32 V off, where 0.25 was allowed and predicting no change gives 0.44. That supports a large change's direction, and not its size. The other quantities are unchecked. No measured shift was compared for Ac. Measured with Al alone, in other stacks: +40 mV for each 10¹⁴/cm² (Suarez-Segovia et al., IEEE Electron Device Letters), and +0.12 V for 0.56 nm of its oxide (Zheng et al., IEEE Transactions on Electron Devices, 2022).", "limits": "There is no silicon channel, gate metal or fixed charge, and the layer was put at the interface by hand. The potentials have no explicit long-range electrostatics. PET-MAD's energies favour large dipoles more than r²SCAN's do, so it probably exaggerates differences between layers. The slab's free faces can set its gap. The melt's height is fixed by an assumed volume for each oxide, which the added thickness mostly repeats.", "note": "This is one small glass. Its step scatters from glass to glass by 0.6 to 1.2 V, depending on the layer, so only the mean of many is a prediction. A state's shares are as the DFT code divides it among the atoms, and another division would give other shares.", "zero_of_the_shifts": "The blank only adds HfO₂ to HfO₂, which should shift nothing, yet its vacuum step lies 0.26 ± 0.05 V from that of the stack with no layer, for an unknown cause. So the zero of these shifts is unsure by about that much, and those from the blank were mostly more negative than the measured ones. This layer's mean shift is negative from the blank and positive from the stack with no layer, so the calculation doesn't show which way it moves a threshold.", "threshold_shift_of_all_cells_V": {"mean": -0.082, "standard_error": 0.082, "cells": 128, "mean_from_the_stack_with_no_layer": 0.183}, "r2SCAN": {"vacuum_step_hafnia_less_silica_eV": -2.12, "slab_gap_eV": 4.082, "highest_filled_state_shares": {"O": 0.9, "Si": 0.0, "Hf": 0.01, "Al": 0.03, "Ac": 0.06}, "lowest_empty_state_shares": {"O": 0.39, "Si": 0.0, "Hf": 0.61, "Al": 0.0, "Ac": 0.0}, "threshold_shift_V": 1.065, "largest_force_left_eV_per_angstrom": 0.117, "dopants": {"Ac": {"effective_coordination_number": 4.87, "oxygen_bond_angstrom": 2.519, "share_of_its_oxygens_on_Si": 0.18, "share_of_its_oxygens_on_Hf": 0.73}, "Al": {"effective_coordination_number": 3.87, "oxygen_bond_angstrom": 1.77, "share_of_its_oxygens_on_Si": 0.42, "share_of_its_oxygens_on_Hf": 0.42}}, "Si_O_Si_bridges": 44, "oxygens_on_one_Si": 8, "O_O_bonds": 0}, "structure_from_the_learned_potentials": {"cell_angstrom": [10.5, 10.5, 29.0], "elements": "O Si O O O Si Si Si Si O O Si O O Si O O Si O O O Si O O O O O Si Si Si O O O O O Si O Si O Si O O O Si Si O O O Si Si O O Si O Si O O O O O O Si O O Si O O O O O O Si Hf O O Hf O Hf O Hf O O Hf O Hf O O O O O Hf Hf Hf O O Hf O O O Hf O Hf O Hf O O O O Hf Hf Hf Hf O Hf O O O Hf O O O O O Hf O Hf O O O O Hf O O O O Hf O O O O O Hf O O Al O Al Ac O Al O O Al O O Al O O Ac O O Al O O", "tags": "00010110100001111010110111100011010001011100000110011110100001100101011122221121112222111111222122112222111122111222211221212211111221112122221111111111111111111111", "positions_angstrom": [[9.705, 2.914, 5.362], [5.353, 4.503, 6.773], [2.316, 9.972, 5.886], [6.197, 3.779, 10.677], [0.91, 6.389, 7.702], [9.174, 6.251, 12.146], [6.254, 2.182, 13.922], [0.956, 6.766, 6.103], [1.569, 7.081, 11.732], [6.154, 0.969, 7.968], [7.594, 1.298, 5.8], [10.492, 2.656, 8.512], [0.578, 3.699, 7.416], [6.332, 8.392, 11.718], [5.033, 2.736, 11.113], [1.477, 7.238, 10.107], [2.118, 10.3, 10.57], [9.18, 1.547, 6.138], [5.338, 9.922, 9.964], [6.654, 5.392, 6.393], [1.141, 3.512, 11.693], [2.623, 9.93, 12.109], [1.204, 1.643, 8.89], [2.088, 0.125, 16.307], [8.76, 6.728, 10.666], [5.694, 2.03, 12.395], [8.127, 6.772, 13.326], [7.882, 5.614, 7.399], [3.874, 9.891, 6.423], [2.011, 6.292, 8.888], [0.123, 6.89, 12.441], [7.663, 8.866, 9.646], [5.508, 2.968, 6.256], [2.456, 5.763, 12.046], [10.183, 0.298, 5.789], [0.75, 9.684, 6.352], [4.953, 0.424, 5.72], [7.647, 7.274, 9.631], [9.308, 1.839, 7.737], [2.399, 4.393, 11.188], [10.075, 10.495, 10.316], [3.729, 3.579, 11.544], [0.666, 5.363, 5.28], [6.073, 1.426, 6.402], [3.725, 6.947, 6.585], [9.153, 5.271, 6.554], [5.13, 4.514, 8.394], [2.249, 4.831, 9.608], [10.049, 3.386, 11.407], [10.303, 4.247, 6.095], [4.221, 5.457, 6.128], [9.892, 3.414, 9.796], [0.947, 0.087, 9.418], [7.552, 0.366, 11.196], [6.312, 4.792, 9.459], [3.804, 10.355, 7.987], [9.501, 1.985, 11.955], [2.442, 7.147, 5.649], [4.506, 8.368, 6.348], [0.769, 9.697, 7.985], [0.193, 8.203, 5.886], [6.698, 9.579, 10.713], [6.285, 3.727, 14.362], [7.91, 7.113, 8.049], [4.909, 0.551, 8.937], [1.889, 0.056, 13.447], [7.689, 4.542, 8.62], [4.537, 1.828, 9.866], [3.37, 6.848, 8.182], [4.191, 10.17, 12.412], [6.319, 6.344, 9.937], [9.146, 0.435, 11.599], [0.838, 6.554, 23.282], [0.83, 2.552, 21.713], [0.838, 5.077, 21.898], [4.336, 1.3, 23.294], [3.893, 9.094, 14.993], [2.449, 10.27, 18.298], [2.588, 5.403, 23.714], [0.942, 2.5, 19.459], [6.085, 3.661, 20.02], [9.651, 6.301, 20.121], [6.086, 3.963, 22.188], [6.088, 0.152, 23.72], [0.835, 1.297, 23.293], [7.834, 10.33, 21.899], [7.336, 3.123, 17.828], [2.63, 3.785, 20.048], [2.548, 9.014, 20.044], [9.076, 7.983, 17.906], [6.107, 4.66, 18.093], [4.336, 2.294, 19.569], [7.837, 6.553, 23.284], [4.333, 7.801, 21.706], [0.836, 10.332, 21.892], [4.711, 7.649, 16.15], [2.585, 2.594, 23.668], [7.832, 2.553, 21.708], [8.976, 9.733, 15.849], [9.603, 9.914, 17.745], [6.089, 7.843, 23.661], [7.836, 1.302, 23.292], [4.337, 10.328, 21.905], [2.586, 3.961, 22.192], [9.546, 3.046, 19.868], [7.919, 0.336, 18.394], [2.606, 1.237, 19.721], [5.437, 6.787, 14.206], [6.086, 9.215, 22.189], [9.586, 9.218, 22.178], [5.924, 10.071, 18.34], [2.67, 5.065, 18.345], [1.069, 8.715, 17.92], [4.337, 6.548, 23.289], [2.58, 7.846, 23.659], [9.579, 2.597, 23.67], [7.832, 7.803, 21.699], [0.671, 7.464, 19.606], [4.66, 5.956, 18.853], [9.588, 5.408, 23.712], [4.336, 5.077, 21.899], [5.836, 5.715, 16.313], [9.587, 7.848, 23.649], [4.112, 7.645, 19.682], [4.333, 2.549, 21.709], [2.585, 9.214, 22.184], [2.43, 6.459, 19.843], [0.857, 6.133, 17.852], [7.441, 6.094, 18.375], [6.065, 8.695, 19.866], [8.16, 7.415, 19.669], [9.588, 0.153, 23.71], [6.087, 5.402, 23.712], [0.462, 0.761, 18.469], [7.616, 1.418, 14.246], [7.698, 2.232, 19.515], [2.582, 0.151, 23.713], [9.625, 9.004, 20.028], [7.836, 5.08, 21.896], [0.839, 7.802, 21.695], [6.083, 2.594, 23.663], [9.585, 3.965, 22.193], [4.338, 0.838, 17.904], [4.104, 8.822, 17.976], [8.225, 10.301, 14.324], [3.102, 6.651, 16.799], [1.468, 7.36, 16.742], [8.134, 7.048, 16.057], [6.643, 9.275, 14.163], [2.038, 9.539, 14.883], [9.267, 4.624, 12.122], [6.38, 8.553, 16.902], [5.204, 5.027, 14.737], [5.958, 1.051, 19.824], [4.264, 3.569, 17.908], [6.593, 7.705, 13.217], [3.65, 4.348, 14.956], [5.088, 1.234, 14.707], [3.163, 2.371, 15.882], [1.561, 3.403, 17.762], [9.249, 10.03, 12.931], [4.978, 10.107, 13.956], [2.333, 8.339, 12.33], [1.117, 8.103, 15.257]]}, "structure_after_r2SCAN": {"cell_angstrom": [10.5, 10.5, 29.0], "elements": "O Si O O O Si Si Si Si O O Si O O Si O O Si O O O Si O O O O O Si Si Si O O O O O Si O Si O Si O O O Si Si O O O Si Si O O Si O Si O O O O O O Si O O Si O O O O O O Si Hf O O Hf O Hf O Hf O O Hf O Hf O O O O O Hf Hf Hf O O Hf O O O Hf O Hf O Hf O O O O Hf Hf Hf Hf O Hf O O O Hf O O O O O Hf O Hf O O O O Hf O O O O Hf O O O O O Hf O O Al O Al Ac O Al O O Al O O Al O O Ac O O Al O O", "tags": "00010110100001111010110111100011010001011100000110011110100001100101011122221121112222111111222122112222111122111222211221212211111221112122221111111111111111111111", "positions_angstrom": [[9.705, 2.914, 5.362], [5.353, 4.503, 6.773], [2.316, 9.972, 5.886], [6.164, 3.806, 10.687], [0.91, 6.389, 7.702], [9.151, 6.256, 12.091], [6.165, 2.145, 13.887], [0.956, 6.766, 6.103], [1.564, 7.093, 11.717], [6.154, 0.969, 7.968], [7.594, 1.298, 5.8], [10.492, 2.656, 8.512], [0.578, 3.699, 7.416], [6.446, 8.39, 11.593], [5.013, 2.737, 11.087], [1.485, 7.253, 10.098], [2.138, 10.29, 10.497], [9.18, 1.547, 6.138], [5.361, 9.926, 9.947], [6.654, 5.392, 6.393], [1.122, 3.591, 11.748], [2.612, 9.961, 12.033], [1.204, 1.643, 8.89], [1.896, 0.037, 16.122], [8.78, 6.759, 10.615], [5.66, 1.98, 12.342], [8.079, 6.771, 13.242], [7.882, 5.614, 7.399], [3.874, 9.891, 6.423], [2.011, 6.292, 8.888], [0.12, 6.836, 12.403], [7.716, 8.918, 9.552], [5.508, 2.968, 6.256], [2.514, 5.815, 12.03], [10.183, 0.298, 5.789], [0.75, 9.684, 6.352], [4.953, 0.424, 5.72], [7.641, 7.318, 9.616], [9.308, 1.839, 7.737], [2.401, 4.426, 11.201], [10.097, 10.52, 10.319], [3.702, 3.562, 11.55], [0.666, 5.363, 5.28], [6.073, 1.426, 6.402], [3.725, 6.947, 6.585], [9.153, 5.271, 6.554], [5.13, 4.514, 8.394], [2.234, 4.836, 9.62], [10.042, 3.405, 11.411], [10.303, 4.247, 6.095], [4.221, 5.457, 6.128], [9.905, 3.414, 9.802], [0.946, 0.089, 9.391], [7.576, 0.425, 11.123], [6.312, 4.803, 9.455], [3.804, 10.355, 7.987], [9.53, 1.999, 11.985], [2.442, 7.147, 5.649], [4.506, 8.368, 6.348], [0.769, 9.697, 7.985], [0.193, 8.203, 5.886], [6.76, 9.622, 10.629], [6.195, 3.708, 14.268], [7.91, 7.113, 8.049], [4.909, 0.551, 8.937], [1.89, 0.157, 13.349], [7.689, 4.542, 8.62], [4.516, 1.835, 9.843], [3.37, 6.848, 8.182], [4.183, 10.14, 12.321], [6.329, 6.358, 9.93], [9.154, 0.463, 11.58], [0.53, 6.405, 23.051], [0.521, 2.402, 21.483], [0.529, 4.928, 21.667], [4.028, 1.151, 23.063], [3.778, 9.039, 14.841], [2.188, 10.174, 18.088], [2.279, 5.254, 23.483], [0.646, 2.389, 19.205], [5.777, 3.528, 19.793], [9.356, 6.175, 19.914], [5.777, 3.814, 21.957], [5.78, 0.002, 23.489], [0.526, 1.148, 23.063], [7.526, 10.181, 21.669], [7.015, 2.971, 17.594], [2.327, 3.662, 19.812], [2.25, 8.882, 19.826], [8.827, 7.813, 17.74], [5.787, 4.513, 17.893], [4.028, 2.163, 19.323], [7.528, 6.404, 23.054], [4.024, 7.651, 21.475], [0.528, 10.183, 21.661], [4.499, 7.549, 15.996], [2.276, 2.444, 23.437], [7.523, 2.404, 21.477], [8.81, 9.634, 15.737], [9.336, 9.774, 17.622], [5.78, 7.694, 23.431], [7.527, 1.152, 23.061], [4.029, 10.179, 21.674], [2.278, 3.812, 21.961], [9.244, 2.919, 19.645], [7.636, 0.219, 18.233], [2.301, 1.128, 19.522], [5.384, 6.734, 14.039], [5.777, 9.066, 21.959], [9.277, 9.068, 21.947], [5.65, 9.96, 18.16], [2.383, 4.939, 18.097], [0.802, 8.602, 17.695], [4.028, 6.398, 23.058], [2.271, 7.697, 23.428], [9.27, 2.448, 23.439], [7.523, 7.654, 21.468], [0.362, 7.319, 19.356], [4.385, 5.808, 18.706], [9.279, 5.259, 23.481], [4.027, 4.928, 21.668], [5.562, 5.638, 16.157], [9.278, 7.699, 23.418], [3.804, 7.513, 19.456], [4.024, 2.4, 21.478], [2.276, 9.065, 21.953], [2.114, 6.328, 19.596], [0.568, 6.022, 17.561], [7.168, 5.897, 18.21], [5.766, 8.562, 19.674], [7.852, 7.265, 19.446], [9.279, 0.004, 23.479], [5.778, 5.252, 23.482], [0.192, 0.652, 18.241], [7.526, 1.383, 14.219], [7.401, 2.099, 19.279], [2.273, 0.002, 23.482], [9.331, 8.882, 19.814], [7.527, 4.931, 21.666], [0.53, 7.653, 21.464], [5.775, 2.445, 23.432], [9.276, 3.816, 21.962], [4.061, 0.721, 17.739], [3.844, 8.708, 17.771], [8.113, 10.253, 14.24], [2.87, 6.55, 16.653], [1.248, 7.273, 16.515], [7.912, 6.803, 15.906], [6.54, 9.257, 14.046], [1.929, 9.475, 14.693], [9.209, 4.626, 12.097], [6.149, 8.426, 16.757], [5.04, 4.979, 14.533], [5.667, 0.929, 19.644], [3.955, 3.453, 17.652], [6.534, 7.694, 13.102], [3.479, 4.329, 14.712], [4.976, 1.213, 14.642], [2.788, 2.321, 15.488], [1.261, 3.288, 17.511], [9.208, 10.028, 12.891], [4.904, 10.084, 13.892], [2.239, 8.395, 12.344], [1.038, 8.029, 15.016]]}, "run_times": ["melt and quench of 2 cells with the learned potential PET-MAD, 64 runs (164 atoms): 2,962 to 7,570 s each on 4 vCPUs (AMD EPYC).", "r²SCAN relaxation, 128 runs (164 atoms): 256 to 1,338 s each on 16 vCPUs (AMD EPYC, Intel Xeon).", "HSE06 single point, 4 runs (164 atoms): 573 to 1,251 s each on 16 vCPUs (AMD EPYC, Intel Xeon)."]}